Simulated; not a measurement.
{"formula": "Na11Zn2O8", "space_group": "Pmm2", "property": "magnetic ground state among collinear orders", "method": {"name": "r²SCAN", "program": "dft", "known_error": "On oxides and halides that come out as metals without a U in our tests, it told rightly whether a magnet has a net moment or is an antiferromagnet in 25 of 44, and gave moments to 32 of 38 that have no magnetic order. Its competing phases and elements may have used any of our builds. Put on one zero, their energies agreed within 0.13 meV per atom in nine of ten, but about one magnetic run in fifty ended in another state."}, "notes": ["The moments are spins alone, and a site's is that within a sphere whose radius is about 0.4 of its atom's shortest bond.", "A label such as Zn1 counts that element's sites, in the structure's order.", "Without a U, r²SCAN can turn an insulating oxide or halide with moments into a metal.", "r²SCAN can give a metal moments that are too large, or that the real one lacks, and can choose the wrong order."], "caution": "Some of these results are doubtful; see the notes after them.", "structure": {"cell": {"a": 7.303, "b": 7.359, "c": 5.379}, "sites": [["Na", "1a", 0, 0, 0], ["Na", "1a", 0, 0, 0.4926], ["Na", "1d", 0.5, 0.5, 0.6741], ["Na", "4i", 0.2389, 0.3001, 0.0887], ["Na", "4i", 0.2888, 0.2098, 0.5785], ["Zn", "1b", 0, 0.5, 0.5939], ["Zn", "1c", 0.5, 0, 0.0695], ["O", "2e", 0.2564, 0, 0.2613], ["O", "2f", 0.2357, 0.5, 0.428], ["O", "2g", 0, 0.2582, 0.7683], ["O", "2h", 0.5, 0.2308, 0.8794]], "relaxed_in": "r²SCAN", "starting_structure": "a calculated one from the Open Quantum Materials Database"}, "values": {"magnetic_order": "ferromagnetic", "kind_of_order_is_decided_in_this_method": true, "net_moment_μB_per_formula_unit": 1.0, "magnetisation_T": 0.04, "site_moments_μB": {"Zn1": 0.11, "O1": 0.04, "O2": 0.17, "O3": 0.15, "O4": 0.06}, "spin_polarisation_at_fermi_level_percent": -93, "whole_band_gap_of_the_insulating_spin_eV": 2.4, "list_of_orders": [{"order": "parallel spins", "energy_meV_per_magnetic_atom": 0}, {"order": "spins opposed in none of the O2–O2 pairs at 3.86 Å, all at 5.38 Å and none at 7.36 Å", "energy_meV_per_magnetic_atom": 4.1}, {"order": "spins opposed in none of the O2–O2 pairs at 3.86 Å, none at 5.38 Å and all at 7.36 Å", "energy_meV_per_magnetic_atom": 6.3}, {"order": "spins opposed in none of the O2–O2 pairs at 3.86 Å, all at 5.38 Å and all at 7.36 Å", "energy_meV_per_magnetic_atom": 6.6}]}, "ground_state": {"method": "r²SCAN", "program": "dft", "energy_above_hull_meV_per_atom": 61}, "notes_on_the_results": {"notes": ["By their coarse meshes of k-points, the list's energies can be several meV off.", "The polarisation is averaged over about 0.1 eV, and is negative since it favours the minority spin.", "This is the lowest state found from 17 collinear starts. The list's distances and energies, per magnetic atom, are from rougher runs with fewer k-points, on the structure relaxed from parallel spins. With the full k-points, and relaxed only where that promised a gain, the best other state lies 4.0 meV per magnetic atom higher. The list leaves out further states, from +6.8 up. The atoms that count as magnetic here are half of the Zn.", "The ground state's Fermi level lies about 0.1 eV below a gap of about 2.1 eV, with 1 hole between them for every 21 atoms. A functional without exact exchange, or a high symmetry, can spread out a carrier that the real crystal traps. It is a half-metal, with its gap in the majority spin. The polarisation's average reaches an edge of that gap, so the polarisation isn't a half-metal's 100% in the other spin, and the crystal may only be near one."]}}